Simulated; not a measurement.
{"formula": "Zr2O(PO4)2", "space_group": "C2/m", "property": "lattice thermal conductivity", "of": {"temperature_K": 300}, "method": {"name": "the phonons' Boltzmann equation with three-phonon, four-phonon and isotope scattering, and wave-like tunnelling between branches, on forces from r²SCAN", "program": "The DFT code, phono3py 4.13 and FourPhonon 1.3, with our own scripts for the force constants", "known_error": "In our test of r²SCAN near 300 K on 44 crystals that are bonded in three dimensions, it lay typically 13% above single crystals' measured values and 50% above polycrystals', and one in ten was off by a factor of 2."}, "notes": ["The crystal is taken as perfectly ordered, and any mixing of its elements on one kind of site, as in a solid solution, would usually lower the conductivity, and greatly if their masses differ widely.", "The conductivity is a mean over directions, for the perfect lattice as it is at 0 K, whether or not that survives to this temperature.", "The force constants were fitted to the forces in 70 randomly displaced supercells, with Born charges found by perturbation theory with r²SCAN.", "The strongest bonds set the cubic forces' share, which says little of a loosely held atom.", "The carriers' medians are weighted by the heat that each mode carries, and that of the free path needn't be the product of the other two. These medians follow whichever modes still carry the heat, so more scattering can raise them.", "The carriers' speed along a direction is only its part that way, and the figures that name no direction are of the mean.", "Branches are counted from the lowest at each wavevector.", "The phonons' mesh has 210 wavevectors, and a listed mode's share of the heat is that of all its equivalent wavevectors together. The modes nearest Γ also stand for the longer waves that the mesh misses, so their shares, and those of the lowest frequencies, depend on the mesh. The four-phonon rates are sampled at random, so the lifetime and share of a mode that is scattered mostly that way can be far off.", "Tunnelling between branches is in the conductivity, and is left out of the shares of the heat and of the medians.", "The grains' walls are taken to scatter every phonon. The values by axis within one grain have the bulk crystal's tunnelling.", "An element's sites are numbered in the order in which the structure lists them.", "Wavevectors q are in the reciprocal axes of the conventional cell.", "The remaining notes are on the crystal's structure and ground state.", "The gap in r²SCAN is typically 20 to 30% too narrow, by our tests."], "structure": {"cell": {"a": 13.786, "b": 6.624, "c": 10.148, "beta": 131.63}, "sites": [["Zr", "4i", 0.0569, 0, 0.4021], ["Zr", "4i", 0.3157, 0, 0.8643], ["P", "4i", 0.1702, 0, 0.0422], ["P", "4i", 0.4072, 0, 0.6648], ["O", "4i", 0.0341, 0, 0.8576], ["O", "4i", 0.1138, 0, 0.656], ["O", "4i", 0.2673, 0, 0.5972], ["O", "4i", 0.2727, 0, 0.0243], ["O", "4i", 0.4842, 0, 0.8661], ["O", "8j", 0.0701, 0.3116, 0.3953], ["O", "8j", 0.1851, 0.1892, 0.1409]], "relaxed_in": "r²SCAN", "starting_structure": "a calculated one from the Materials Project"}, "values": {"conductivity_W_per_m_K": 5.1, "conductivity_by_axis_W_per_m_K": {"a": 4.2, "b": 7.0, "c": 2.9}, "principal_conductivities_W_per_m_K": [2.9, 5.4, 7.0], "isotopically_pure_conductivity_W_per_m_K": 5.1, "conductivity_in_100_nm_grains_W_per_m_K": 3.7, "conductivity_by_axis_within_one_100_nm_grain_W_per_m_K": {"a": 2.8, "b": 5.4, "c": 2.0}, "frequency_below_which_heat_is_carried_in_100_nm_grains_cm-1": {"50%": 79, "90%": 201}, "percent_of_heat_by_the_lowest_three_branches_in_100_nm_grains": 58, "lattice_thermal_diffusivity_mm2_per_s": 2.5, "isochoric_heat_capacity_MJ_per_m3_K": 2.06, "heat_carriers": {"median_free_path_nm": 29, "median_speed_km_per_s": 3.2, "median_lifetime_ps": 8.8, "percent_of_heat_capacity_that_carries_half_the_heat": 1.1}, "heat_carriers_along_the_best_direction": {"median_speed_km_per_s": 2.9, "median_lifetime_ps": 3.0, "percent_of_heat_capacity_that_carries_half_the_heat": 1.1}, "heat_carriers_along_the_worst_direction": {"median_speed_km_per_s": 2.0, "median_lifetime_ps": 12, "percent_of_heat_capacity_that_carries_half_the_heat": 0.4}, "frequency_below_which_heat_is_carried_cm-1": {"50%": 68, "90%": 160}, "percent_of_heat_by_frequency_cm-1": {"0 to 50": 30, "50 to 100": 44, "100 to 150": 14, "150 to 200": 5, "200 to 250": 2, "250 to 300": 1, "over 300": 4}, "percent_of_heat_by_branch": {"1": 29, "2": 26, "3": 14, "4": 4, "5": 3, "6": 2, "7 to 78": 23}, "modes_that_carry_the_most_heat": [{"branch": 1, "at": "q = (0, 1/7, 0)", "equivalent_wavevectors": 2, "frequency_cm-1": 21, "speed_km_per_s": 2.9, "lifetime_ps": 97, "percent_of_heat": 3.2}, {"branch": 3, "at": "q = (0, 1/7, 0)", "equivalent_wavevectors": 2, "frequency_cm-1": 72, "speed_km_per_s": 9.3, "lifetime_ps": 9.3, "percent_of_heat": 3.1}, {"branch": 3, "at": "q = (1/3, 0, −1/5)", "equivalent_wavevectors": 2, "frequency_cm-1": 45, "speed_km_per_s": 5.5, "lifetime_ps": 19, "percent_of_heat": 2.6}, {"branch": 2, "at": "q = (0, 1/7, 0)", "equivalent_wavevectors": 2, "frequency_cm-1": 23, "speed_km_per_s": 3.3, "lifetime_ps": 57, "percent_of_heat": 2.4}, {"branch": 2, "at": "q = (1/3, 1/7, −1/5)", "equivalent_wavevectors": 4, "frequency_cm-1": 43, "speed_km_per_s": 4.3, "lifetime_ps": 16, "percent_of_heat": 2.3}, {"branch": 2, "at": "q = (0, 1/7, 1/5)", "equivalent_wavevectors": 4, "frequency_cm-1": 54, "speed_km_per_s": 4.9, "lifetime_ps": 12, "percent_of_heat": 2.2}, {"branch": 1, "at": "q = (1/3, 0, −1/5)", "equivalent_wavevectors": 2, "frequency_cm-1": 23, "speed_km_per_s": 2.7, "lifetime_ps": 64, "percent_of_heat": 2.1}, {"branch": 3, "at": "q = (0, 0, 1/5)", "equivalent_wavevectors": 2, "frequency_cm-1": 56, "speed_km_per_s": 6.5, "lifetime_ps": 9.9, "percent_of_heat": 2.0}], "heat_capacity_weighted_anharmonic_linewidth_percent_of_frequency": 2.0, "cubic_forces_at_classical_thermal_displacements_percent_of_harmonic": 13, "four_phonon_percent_of_heat_carrying_phonons_scattering": 20, "tunnelling_percent_of_conductivity": 9}, "measured": ["Measured on Zr2O(PO4)2 (β, Cmce): thermal conductivity 4.01 W/(m K) (ceramic, 298 K, about 96% dense)."], "ground_state": {"method": "r²SCAN", "program": "dft", "energy_above_hull_meV_per_atom": 0, "magnetic_order": "none"}, "notes_on_the_results": {"notes": ["The direction of the lowest principal value lies 2° from c.", "The conductivity would be 31% higher without four-phonon scattering, and 1% lower in the relaxation-time approximation.", "Our own correction for the longest sound waves, which phono3py's mesh samples poorly, gives 15% of the conductivity.", "Tunnelling isn't calculated again for the mean values without four-phonon scattering, with one isotope of each element and in grains, but is held at 0.44 W/(m K).", "By the fitted force constants, the lowest optical mode at Γ is 60 cm⁻¹, with 60% of its kinetic energy on O (34% on O6 and 11% on O3) and 35% on Zr (27% on Zr1); and the lowest mode of the waves that double the cell, at the zone-boundary point q = (1, 0, 0), is 50 cm⁻¹, moving the atoms mostly along b, with 51% of its kinetic energy on Zr (43% on Zr1), 36% on O (17% on O6) and 13% on P.", "A separate calculation of its harmonic spectrum, by frozen waves, found no imaginary mode at its own wavevectors."]}, "run_times": {"this_property": ["Drawing of randomly displaced supercells: 3 s on 4 vCPUs (AMD EPYC).", "r²SCAN single point, 74 runs: from 7 s (130 atoms, 1 k-point) to 55 s (130 atoms, 2×2×2 k-mesh) on 16 vCPUs, summing to 18 min.", "r²SCAN DFPT permittivity and Born charges with their ground state (26 atoms, 36 k-points, further k-points of its own for the field's response): 22 s on 16 vCPUs (AMD EPYC).", "phono3py and FourPhonon, phonon Boltzmann transport with three-phonon scattering and randomly sampled four-phonon processes, after a fit of force constants to given forces (26 atoms, 210 three-phonon q-points): 7.3 min on 16 vCPUs (Intel Xeon).", "Together these used 6.9 vCPU-hours."]}}